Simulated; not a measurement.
{"material": "amorphous Al₈₀Sc₂₀ oxynitride with 35% N", "family": "amorphous high-κ oxides", "design": {"base": "Al", "second": "Sc", "second_percent": 20, "third": null, "third_percent": 0, "fourth": null, "fourth_percent": 0, "nitrogen": 35}, "nominal_atomic_percent": {"Al": 35.14, "N": 19.63, "O": 36.45, "Sc": 8.79}, "method": "One cell of this glass, which learned potentials quenched from the melt and DFT then relaxed. One cell's values scatter about the glass's. Springs kept the hot anions from pairing. So fast a quench leaves more disorder than a real glass has, and the composition may really crystallise or unmix. VASP then calculated the cells in r²SCAN+rVV10 at one k-point, without spin. A cell counts as relaxed if no force is over 0.15 eV/Å. A learned potential proposes how the ions follow a strain or a field, and directions in which it slides are pinned. That can leave one cell's modulus a fifth too high. The moduli are Voigt's averages, an upper bound. Neighbours are counted within 1.32 times the cation's usual distance to its three nearest anions, and their means are over the cations. The mean bond length averages each kind of bond's median. The formation energy is from the elements' crystals and molecules, whose runs had their own cutoff and k-meshes, with no correction. The electrons' responses are plain r²SCAN's. The spectrum is of independent electrons on a finer mesh, with the empty bands raised by HSE06's shift. Tauc's line is fitted where α is 30,000 to 200,000 per cm, and no gap is given where it ends well below the cells' lowest transitions. The index is at 633 nm, from ε∞ in a finite field, with that spectrum's dispersion.", "check_against_measurements": {"summary": "Against measurements on dense films and bulk glasses of oxides and oxynitrides, this method's mean error, and its root-mean-square error in a change, were: density 1% low and 5% (45 cases); Young's modulus 18% low and 21% (29 cases); index 1% high and 3% (34 cases); dielectric constant κ 3% low and 37% (76 cases); Tauc gap 13% low and 23% (31 cases, and 1 with no value). Over amorphous materials of all sorts, they were 1% high and 2% for 50 bond lengths, and 1% high and 13% for 53 coordination numbers. No formation energy or thermal conductivity was compared.", "properties": {"density": {"bar": "met", "least_change_taken_as_resolved": "12%"}, "Young's modulus": {"bar": "missed, with an error in a change of 21% (23% among films), against a bar of 11% and 64% for predicting no change", "least_change_taken_as_resolved": "26%"}, "refractive index": {"bar": "missed, with an error in a change of 4.1% among films, against a bar of 3.5% and 19% for predicting no change", "least_change_taken_as_resolved": "7%"}, "dielectric constant κ": {"bar": "missed, with an error in a change of 37% (45% among films), against a bar of 15% and 90% for predicting no change", "least_change_taken_as_resolved": "57%"}, "Tauc gap": {"bar": "missed, with an error in a change of 23%, against a bar of 9% and 39% for predicting no change", "least_change_taken_as_resolved": "26%"}, "mean bond length": {"bar": "missed, with an error in a change of 2.7% among films, against a bar of 2% and 22% for predicting no change", "least_change_taken_as_resolved": "4%"}, "mean coordination number": {"bar": "missed, with an error in a change of 13% (15% among films), against a bar of 10% and 69% for predicting no change", "least_change_taken_as_resolved": "17%"}}}, "atoms_in_the_cell": {"Al": 35, "N": 20, "O": 36, "Sc": 9}, "density_g_per_cm3": 3.193, "youngs_modulus_gpa": 177.518, "mean_coordination": 4.5, "mean_bond_length_angstrom": 1.922, "formation_energy_ev_per_atom": -2.606, "static_dielectric_constant": 10.656, "refractive_index": 1.932, "tauc_gap_ev": 4.404, "bulk_modulus_gpa": 138.729, "shear_modulus_gpa": 68.98, "electronic_dielectric_constant": 3.62, "hse06_gap_between_levels_at_gamma_ev": 3.962, "failures": [], "structure_from_the_learned_potential": {"cubic_cell_side_angstrom": 10.473, "positions_angstrom": {"Al": [[8.619, 7.709, 7.256], [6.075, 5.582, 2.064], [6.457, 8.072, 8.76], [8.408, 6.686, 0.243], [9.559, 9.42, 0.703], [4.082, 7.393, 6.38], [0.171, 1.407, 0.375], [6.533, 8.736, 1.21], [6.613, 1.592, 4.184], [3.347, 2.33, 10.4], [1.641, 5.342, 7.925], [8.902, 0.321, 2.867], [10.095, 4.563, 5.906], [9.663, 8.921, 5.166], [3.19, 4.613, 2.696], [6.709, 8.7, 5.523], [8.935, 2.5, 8.317], [4.942, 5.436, 8.121], [10.11, 10.303, 7.929], [7.103, 0.354, 6.951], [1.823, 10.255, 9.368], [4.926, 6.458, 4.162], [4.858, 2.423, 7.42], [0.744, 7.163, 10.225], [5.181, 2.561, 1.717], [3.181, 8.014, 8.849], [3.671, 7.803, 1.676], [7.001, 4.154, 10.208], [3.596, 4.261, 5.808], [1.081, 7.695, 6.255], [6.732, 4.338, 5.643], [5.128, 0.226, 9.479], [3.482, 1.833, 4.252], [0.847, 3.209, 3.218], [8.133, 6.185, 4.39]], "N": [[10.103, 8.685, 6.996], [4.271, 6.144, 2.457], [1.566, 5.949, 0.893], [6.479, 5.425, 4.06], [3.613, 3.549, 1.251], [8.232, 7.754, 5.297], [9.84, 7.652, 0.851], [6.591, 3.808, 1.536], [5.076, 1.512, 3.249], [9.836, 0.054, 4.4], [1.334, 0.554, 7.665], [8.754, 0.952, 7.313], [3.671, 9.874, 8.841], [3.234, 6.119, 8.33], [2.651, 8.333, 6.844], [5.247, 4.158, 6.8], [10.137, 10.37, 9.776], [6.893, 6.971, 1.176], [5.124, 8.09, 4.972], [6.666, 0.012, 5.131]], "O": [[10.367, 0.226, 1.819], [3.877, 1.833, 6.05], [9.253, 5.674, 3.134], [7.118, 9.017, 7.339], [5.002, 8.999, 2.061], [10.218, 2.602, 9.552], [3.92, 7.464, 10.451], [3.723, 5.973, 5.384], [8.003, 7.176, 8.89], [1.594, 8.481, 9.532], [7.991, 9.729, 1.729], [3.673, 3.659, 4.165], [2.12, 3.98, 6.723], [3.074, 10.388, 4.551], [3.623, 2.388, 8.653], [0.636, 8.078, 4.506], [1.943, 1.232, 0.031], [8.651, 4.901, 0.28], [5.837, 1.019, 7.964], [1.523, 4.836, 3.268], [5.531, 5.013, 9.695], [2.159, 8.472, 2.356], [7.229, 2.669, 5.442], [8.381, 5.133, 5.896], [6.276, 9.35, 9.969], [8.088, 1.847, 3.145], [10.384, 2.986, 1.656], [4.933, 1.434, 0.291], [1.827, 1.787, 3.48], [1.907, 4.06, 9.38], [0.248, 5.98, 8.978], [10.091, 3.423, 4.482], [10.031, 3.244, 7.07], [5.48, 7.103, 7.642], [0.613, 5.965, 6.406], [7.477, 3.187, 8.874]], "Sc": [[3.381, 5.405, 10.432], [3.047, 10.377, 6.826], [0.279, 4.475, 10.46], [4.861, 9.888, 3.839], [1.375, 10.061, 3.448], [9.236, 1.783, 5.438], [0.673, 6.705, 2.58], [1.525, 2.552, 8.031], [8.542, 3.844, 2.356]]}}, "structure_relaxed_by_dft": {"cubic_cell_side_angstrom": 10.467, "positions_angstrom": {"Al": [[8.616, 7.687, 7.242], [6.069, 5.584, 2.068], [6.464, 8.078, 8.748], [8.405, 6.674, 0.243], [9.558, 9.41, 0.705], [4.081, 7.391, 6.378], [0.172, 1.397, 0.376], [6.532, 8.732, 1.206], [6.603, 1.594, 4.176], [3.339, 2.335, 10.387], [1.635, 5.335, 7.917], [8.898, 0.322, 2.861], [10.089, 4.572, 5.905], [9.656, 8.922, 5.166], [3.188, 4.608, 2.697], [6.708, 8.697, 5.514], [8.934, 2.502, 8.315], [4.939, 5.443, 8.113], [10.104, 10.29, 7.924], [7.103, 0.352, 6.945], [1.815, 10.236, 9.369], [4.919, 6.456, 4.163], [4.862, 2.432, 7.418], [0.737, 7.152, 10.212], [5.174, 2.557, 1.714], [3.186, 8.01, 8.848], [3.678, 7.801, 1.672], [6.99, 4.151, 10.209], [3.591, 4.249, 5.804], [1.085, 7.703, 6.253], [6.725, 4.344, 5.639], [5.128, 0.227, 9.475], [3.474, 1.835, 4.25], [0.837, 3.203, 3.216], [8.129, 6.189, 4.382]], "N": [[10.099, 8.676, 6.99], [4.261, 6.142, 2.456], [1.566, 5.948, 0.887], [6.476, 5.422, 4.052], [3.608, 3.549, 1.251], [8.229, 7.754, 5.287], [9.839, 7.64, 0.854], [6.581, 3.81, 1.543], [5.061, 1.507, 3.247], [9.833, 0.064, 4.405], [1.337, 0.548, 7.656], [8.756, 0.956, 7.309], [3.665, 9.859, 8.854], [3.228, 6.121, 8.326], [2.657, 8.34, 6.848], [5.244, 4.164, 6.796], [10.145, 10.36, 9.771], [6.891, 6.965, 1.177], [5.118, 8.091, 4.972], [6.665, 0.017, 5.128]], "O": [[10.368, 0.219, 1.822], [3.864, 1.862, 6.045], [9.255, 5.67, 3.135], [7.125, 9.011, 7.327], [5.004, 8.995, 2.054], [10.22, 2.59, 9.542], [3.922, 7.459, 10.444], [3.726, 5.964, 5.388], [8.002, 7.166, 8.883], [1.594, 8.464, 9.527], [7.987, 9.725, 1.725], [3.666, 3.657, 4.156], [2.116, 3.983, 6.724], [3.069, 10.39, 4.559], [3.62, 2.384, 8.642], [0.638, 8.087, 4.498], [1.942, 1.23, 0.028], [8.647, 4.889, 0.29], [5.822, 1.008, 7.947], [1.518, 4.828, 3.251], [5.524, 5.002, 9.682], [2.179, 8.476, 2.36], [7.227, 2.678, 5.425], [8.373, 5.141, 5.894], [6.281, 9.348, 9.962], [8.078, 1.845, 3.133], [10.379, 2.971, 1.654], [4.931, 1.44, 0.285], [1.819, 1.785, 3.489], [1.916, 4.05, 9.388], [0.247, 5.956, 8.972], [10.083, 3.427, 4.485], [10.024, 3.254, 7.072], [5.473, 7.112, 7.642], [0.618, 5.97, 6.396], [7.476, 3.17, 8.892]], "Sc": [[3.38, 5.404, 10.425], [3.064, 10.379, 6.834], [0.284, 4.45, 10.459], [4.841, 9.88, 3.83], [1.369, 10.053, 3.45], [9.229, 1.79, 5.436], [0.675, 6.702, 2.586], [1.521, 2.545, 8.028], [8.53, 3.848, 2.357]]}}, "run_times": ["melt and quench on the learned potential PET-MAD-S 1.6 (with VASP's single points, to correct its pressure), 6 runs (98 to 100 atoms): 4,603 to 7,067 s each on 4 vCPUs (AMD EPYC, Intel Xeon).", "r²SCAN+rVV10 relaxation in VASP, 6 runs (98 to 100 atoms): 244 to 1,277 s each on 16 vCPUs (AMD EPYC).", "r²SCAN response to a field in VASP, 4 runs (98 to 100 atoms): 483 to 1,285 s each on 16 vCPUs (AMD EPYC, Intel Xeon).", "r²SCAN+rVV10 force constants in VASP, 4 runs (98 to 100 atoms): 429 to 625 s each on 16 vCPUs (AMD EPYC, Intel Xeon).", "r²SCAN+rVV10 elastic constants in VASP, 6 runs (98 to 100 atoms): 585 to 769 s each on 16 vCPUs (AMD EPYC, Intel Xeon).", "HSE06 levels in VASP, 4 runs (98 to 100 atoms): 104 to 190 s each on 16 vCPUs (AMD EPYC, Intel Xeon).", "r²SCAN optical spectrum in VASP, 4 runs (98 to 100 atoms): 395 to 563 s each on 16 vCPUs (AMD EPYC, Intel Xeon)."]}